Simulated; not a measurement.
{"formula": "Ag2HfTeO6", "space_group": "Fm-3m", "property": "spin–orbit splittings at the band edges", "method": {"name": "r²SCAN with spin–orbit coupling", "program": "dft", "known_error": "In our tests on 11 semiconductors with no atom heavier than tellurium, r²SCAN's split-off energies were typically 5% under the measured ones (in Carrier and Wei, arXiv:cond-mat/0403409), while its gaps are usually too narrow, and its spin splittings have had only one test against measurement (Sakano et al., arXiv:1205.3005)."}, "notes": ["The bands, and so the gap, were made self-consistent with spin–orbit coupling, with no atom moved.", "The crystal has an inversion, which with time reversal keeps every level twofold, so no band's spins are split.", "The remaining notes are on the crystal's structure and ground state.", "r²SCAN puts Cu's and Ag's filled d levels too high, so such a compound's gap is typically 0.8 to 1.5 eV too narrow, and can close."], "structure": {"cell": {"a": 7.931}, "sites": [["Ag", "8c", 0.25, 0.25, 0.25], ["Hf", "4a", 0, 0, 0], ["Te", "4b", 0.5, 0.5, 0.5], ["O", "24e", 0.2595, 0, 0]], "relaxed_in": "r²SCAN", "starting_structure": "a calculated one from the Alexandria database"}, "values": {"r²SCAN_gap_without_the_coupling_eV": 2.22, "r²SCAN_gap_with_the_coupling_eV": 2.19, "valence_top_at": "X", "conduction_bottom_at": "Γ", "valence_spin_splitting_meV": 0, "valence_spin_splitting_coefficient_α_eV_Å": 0, "conduction_spin_splitting_meV": 0, "conduction_spin_splitting_coefficient_α_eV_Å": 0}, "ground_state": {"method": "r²SCAN", "program": "dft", "energy_above_hull_meV_per_atom": 35, "magnetic_order": "none"}, "notes_on_the_results": {"notes": ["Without the coupling, neither edge is a threefold level that lies clear of the other bands, so no split-off energy is given."]}, "run_times": {"this_property": ["r²SCAN+SOC single point with band energies (10 atoms, 4×4×4 k-mesh, with a search for the band edges over many further k-points): 4 s on 16 vCPUs (AMD EPYC)."]}}